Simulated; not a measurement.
{"formula": "SrCaCu2Ge2", "space_group": "P-3m1", "property": "electric field gradients and quadrupole couplings", "method": {"name": "r²SCAN", "program": "dft", "known_error": "In our tests on 74 crystals, none a known magnet or with a U, 83 quadrupole couplings lay typically 10% from the measured ones, but small ones can be far off, and in four salts with nearly degenerate d orbitals Fe's Mössbauer splittings were mostly 1.6 to 3 times too large."}, "notes": ["The gradients are for atoms at rest. Vzz is the tensor's principal value of largest size. A coupling is the size of eQVzz/h, for the isotope's tabulated quadrupole moment Q (Stone, IAEA, INDC(NDS)-0833, 2021).", "The gradients are those of the magnetic state, whose order, uneven filling of the orbitals or slight distortion can give a site a gradient or an asymmetry that the structure's symmetry forbids. Where it makes a site's atoms differ, the largest is given. An NQR line leaves out the hyperfine field of that order, which would split it."], "caution": "Some of these results are doubtful; see the notes after them.", "structure": {"cell": {"a": 4.152, "c": 8.82}, "sites": [["Sr", "1a", 0, 0, 0], ["Ca", "1b", 0, 0, 0.5], ["Cu", "2d", "1/3", "2/3", 0.265], ["Ge", "2d", "1/3", "2/3", 0.739]], "relaxed_in": "r²SCAN", "starting_structure": "a calculated one from the Alexandria database"}, "values": {"sites": {"Sr": {"Vzz_1e21_V_per_m2": -3.44, "asymmetry": 0.0, "isotope": "87Sr", "quadrupole_coupling_size_MHz": 25.4, "highest_NQR_line_MHz": 4.23}, "Ca": {"Vzz_1e21_V_per_m2": -0.81, "asymmetry": 0.0, "isotope": "43Ca", "quadrupole_coupling_size_MHz": 0.802, "highest_NQR_line_MHz": 0.172}, "Cu": {"Vzz_1e21_V_per_m2": 3.57, "asymmetry": 0.0, "Vzz_axis": "along c", "isotope": "63Cu", "quadrupole_coupling_size_MHz": 19.0, "highest_NQR_line_MHz": 9.5}, "Ge": {"Vzz_1e21_V_per_m2": null}}}, "ground_state": {"method": "r²SCAN", "program": "dft", "energy_above_hull_meV_per_atom": 27, "magnetic_order": "ferromagnetic", "kind_of_order_is_decided_in_this_method": false}, "notes_on_the_results": {"notes": ["In 10²¹ V/m², Vzz comes out as −1.16 (asymmetry 0.00) at Ge. That isn't given as a value, since it changes much with the k-points.", "At Cu, a coarser mesh of k-points changes the gradient by 7%.", "By Löwdin's projections, Cu's d orbitals hold 9.70 electrons, and dxy + dx²−y² − (dxz + dyz)/2 − dz² is −0.09, with z along the axis of Vzz. These counts move charge from anions to cations, so they compare only between sites with like neighbours, and to about 0.03 electron. A positive imbalance makes Vzz more positive, but uneven p orbitals, which aren't counted, often outweigh it.", "At Sr and Ca, a coarser mesh of k-points may change the gradient by up to a quarter, or by 0.04 × 10²¹ V/m² where it is small.", "The remaining notes are on the crystal's structure and ground state.", "The magnetic order is undecided, since the lowest states are too close to rank with confidence. DFT often gives a metal weak moments that the real one lacks, so this one's may not be real."]}, "run_times": {"this_property": ["r²SCAN single point with electric field gradients, 2 runs (6 atoms, spin-polarised): 31 s (1,800 k-points) and 55 s (3,600 k-points) on 16 vCPUs (AMD EPYC).", "r²SCAN single point (6 atoms, 882 k-points, spin-polarised): 66 s on 4 vCPUs (AMD EPYC).", "Together these used 27 vCPU-minutes."]}}